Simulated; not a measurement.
{"formula": "Ca2MgAu9Zn2", "space_group": "C222", "property": "Bader charges", "method": {"name": "r²SCAN, with Bader's analysis of the density", "program": "our DFT code", "known_error": "In our tests on over 100 crystals, our DFT code's and VASP's mean charges of an element differed by 0.01 e in the median, and by about 0.3 e at most, in perchlorates, where our DFT code's match a calculation with all the electrons."}, "notes": ["Sites are numbered by element in the order of the structure's list, and are given only where an element's atoms differ by 0.05 e or more.", "A Bader charge is not an oxidation state: in a salt it's usually smaller, and in an alloy it also counts how the atoms share the space.", "Our own script averages the atoms' charges, and gives any maximum of the density on a bond between two like atoms of a non-metal or metalloid to those atoms.", "Electrons between the atoms, as in an electride, count as an atom's unless the density has a maximum there.", "The values leave out spin–orbit coupling."], "structure": {"cell": {"a": 5.348, "b": 9.933, "c": 9.945}, "sites": [["Ca", "4k", 0.25, 0.25, 0.2551], ["Mg", "2a", 0, 0, 0], ["Au", "2c", 0.5, 0, 0.5], ["Au", "4k", 0.25, 0.25, 0.5562], ["Au", "4k", 0.25, 0.25, 0.9545], ["Au", "8l", 0.2485, 0.0502, 0.7564], ["Zn", "2b", 0, 0.5, 0], ["Zn", "2d", 0, 0, 0.5]], "relaxed_in": "r²SCAN", "starting_structure": "a calculated one, made by putting other elements into a structure from the Materials Project or the Crystallography Open Database and relaxing it with the learned potential PET-OMat"}, "values": {"mean_charges_e": {"Ca": 1.48, "Mg": 1.62, "Au": -0.61, "Zn": 0.48}, "charges_of_unlike_sites_e": {"Au1": -0.3, "Au2": -0.49, "Au3": -0.79, "Au4": -0.67, "Zn1": 0.34, "Zn2": 0.61}, "mean_basin_volumes_Å3": {"Ca": 13.1, "Mg": 5.5, "Au": 22.9, "Zn": 13.3}}, "ground_state": {"method": "r²SCAN", "program": "our DFT code", "energy_above_hull_meV_per_atom": 5, "magnetic_order": "none"}, "run_times": {"this_property": ["Our DFT code, r²SCAN single point with Bader charges (14 atoms, 405 k-points): 40 s on 16 vCPUs (Intel Xeon)."]}}